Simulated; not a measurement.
{"formula": "Ba4TiP4", "space_group": "P4_2/nmc", "property": "band gap", "method": {"name": "HSE06, without phonons or spin–orbit coupling, but for the values that name the coupling", "program": "dft", "known_error": "In our tests on 150 semiconductors to which it gave 1 to 4 eV, HSE06 missed the measured gap by 0.3 eV on average, and was up to about 1 eV too narrow in ionic ones."}, "notes": ["HSE06's band edges were sought on its k-mesh, at points where the ground state's bands lie at or near their edges, and where its own levels pointed to a narrower gap. So a place that symmetry doesn't fix is usually taken from those bands, and is only rough.", "In our tests on 16 gaps under 4 eV, HSE06 with the coupling was 0.2 eV narrower than measured on average, and it can be 1 eV narrower in an ionic crystal.", "Coordinates of k are in the reciprocal axes of the conventional cell."], "caution": "The crystal's structure or ground state is in some doubt; see the notes after the results.", "values": {"band_gap_eV": 1.31, "gap_type": "indirect", "valence_top_at": "Γ", "conduction_bottom_at": "near k = (0.01, 0.01, 0.13)", "least_direct_gap_eV": 1.37, "least_direct_gap_at": "near k = (0, 0, 0.07)", "band_gap_with_spin_orbit_eV": 1.26}, "structure": {"origin_choice": 2, "cell": {"a": 9.15, "c": 6.826}, "sites": [["Ba", "8g", 0.25, 0.0245, 0.5806], ["Ti", "2a", 0.75, 0.25, 0.75], ["P", "8g", 0.25, 0.5318, 0.0547]], "relaxed_in": "r²SCAN+rVV10", "starting_structure": "a calculated one from the Alexandria database"}, "ground_state": {"method": "r²SCAN+rVV10", "program": "dft", "energy_above_hull_meV_per_atom": 25, "band_gap_eV": 0.93, "magnetic_order": "none"}, "notes_on_the_results": {"notes": ["At their nearest, the two edges' k-points lie 0.12 Å⁻¹ apart.", "The gap with spin–orbit coupling is HSE06's, less the 0.05 eV that the coupling takes from the gap in r²SCAN on this structure.", "The remaining notes are on the crystal's structure and ground state.", "The crystal lies 25 meV per atom above another structure of this formula, a measured one (COD 1536172) in space group P-43n."]}, "run_times": {"this_property": ["HSE06 single point with band energies (18 atoms, 36 k-points, bands at 8 k-points): 28 s on 32 vCPUs (AMD EPYC).", "r²SCAN single point, 2 runs (18 atoms): 9 s (16 k-points) and 19 s (72 k-points) on 4 vCPUs (AMD EPYC).", "r²SCAN single point with band energies (18 atoms, 16 k-points, bands at 28 k-points): 10 s on 16 vCPUs (AMD EPYC).", "r²SCAN single point with band energies, 3 runs (18 atoms, 16 k-points): from 14 s (bands at 5 k-points) to 22 s (bands at 17 k-points) on 4 vCPUs (AMD EPYC), summing to 57 s.", "r²SCAN+SOC single point with band energies (18 atoms, 16 k-points, with a search for the band edges over many further k-points): 19 s on 16 vCPUs (AMD EPYC).", "Together these used 28 vCPU-minutes.", "Of these, the runs added for a study of the band edges with spin–orbit coupling (methods run: r²SCAN, r²SCAN+SOC) used 13 vCPU-minutes.", "A calculation may also rest on runs that weren't added for it."]}}